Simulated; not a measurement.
{"title": "Co-reactant's ligand exchange, on hydroxylated α-Al₂O₃(0001), with 15.3 bridging OH per nm²: first MoCl₅ binds at O–H and loses Cl as HCl; and in this step H₂O replaces the grafted group's Cl with OH, releasing HCl", "sort": "co-reactant's ligand exchange", "process": "Steps of this sort occur in a co-reactant's half-cycle of atomic layer deposition. These molecules and this surface are one of many combinations that were calculated for comparison, and need not be a working process.", "equation": "O–MoCl₄* + H₂O → O–MoCl₃(OH)* + HCl", "notation": "A star marks what is bound to the surface. The atoms before a grafted atom count the surface's hydrogens that its ligands have taken, and it may be bonded to more.", "surface": "hydroxylated α-Al₂O₃(0001), with 15.3 bridging OH per nm², carrying the product of O–H* + MoCl₅ → O–MoCl₄* + HCl. Its Mo atom is bonded to one O of the face's own", "molecules": ["MoCl₅, molybdenum pentachloride", "H₂O, water", "HCl, hydrogen chloride"], "series": [{"series": "on several surfaces: first MoCl₅ binds at X–H and loses Cl as HCl; and in this step H₂O replaces the grafted group's Cl with OH, releasing HCl", "what_changes": "the surface", "here": "hydroxylated α-Al₂O₃(0001), with 15.3 bridging OH per nm²"}, {"series": "on hydroxylated α-Al₂O₃(0001), with 15.3 bridging OH per nm²: first MCl₅ binds at O–H and loses Cl as HCl; and in this step H₂O replaces the grafted group's Cl with OH, releasing HCl", "what_changes": "the central atom M", "here": "Mo"}, {"series": "on hydroxylated α-Al₂O₃(0001), with 15.3 bridging OH per nm²: first a precursor of Mo binds at O–H and loses Cl as HCl; and in this step H₂O replaces the grafted group's Cl with OH, releasing HCl", "what_changes": "the rest of the precursor", "here": "MoCl₅"}], "method": {"slab": "The slab was cut from the bulk crystal, with 4 Al–O₃–Al layers, of which the lowest is held. Each outer Al was replaced by three H. Its back is bare and relaxed. The cell has r²SCAN+rVV10's own lattice constants. For this record DFT relaxed all but the 35 held atoms of the slab's 158 (Al₄₉MoH₂₀O₈₄Cl₄), in a periodic cell of 12.58 by 12.58 Å at 120° (1.37 nm²) that is 25 Å high.", "dft": "Plane-wave PAW DFT in our DFT code, with a cutoff of 540 eV (around which the plane waves fade out), the Γ point alone, Gaussian smearing of 0.01 eV and a dipole correction. Each gas is one molecule in a box, at the same cutoff. Structures were converged on r²SCAN+rVV10's own forces, to 0.03 eV/Å unless a doubt says otherwise, by our optimiser, in which a learned potential only chooses the next point. Each energy is then a single point with a search for lower electronic states, magnetic ones included. The values in HSE06-D3(BJ), rev-vdW-DF2, RPBE and ωB97M-V are such single points on r²SCAN+rVV10's structures, and not those methods' own minima or saddles. RPBE has no dispersion term, so can put a state that dispersion binds, as it does a large adsorbed molecule, far too high.", "search": "Paths were searched with the potential PET-MAD (PET-MAD-S 1.6, learned from r²SCAN without spin), with D3(BJ) added. From 12 choices of reacting atoms it relaxed 222 poses with the bonds half made, tried to climb from 32 of them to saddles, and drove the bonds from 20 other starts, and found 39 paths, repeats included. The choices were of these sorts: at the grafted Mo, with the molecule's hydrogen going straight to the Cl; at the grafted Mo, with the molecule's proton passed on by an OH bonded to two Al. A second learned potential made 168 further searches for saddles and relaxed 200 poses of the adsorbed gas. 7 of the lowest paths were then tried in DFT. The record gives one that runs downhill from the gas if there is one, and otherwise the lowest, preferring those without side reactions. Each saddle has a negative curvature in DFT, and was followed down on both sides. A lower path, or another reaction altogether, may exist. Any barrier between the gas and the path's start wasn't searched for in DFT.", "zero_point_terms": "They are harmonic, from the vibrations of 9 atoms at and around the reacting bonds, with all the others held. Each is for r²SCAN+rVV10's own states, and needn't suit a method whose value is between others."}, "known_errors": ["This sort of step missed our check against measurements. Against 4 measured apparent activation energies, of silanes with silica's OH and of water with Al–CH₃, with zero-point terms added, r²SCAN+rVV10 was off by 0.27 eV on average (31% of their mean size), and too low in 2. On the same structures the error was 0.26 eV (30%) in HSE06-D3(BJ), 0.28 eV (33%) in rev-vdW-DF2, 0.48 eV (56%) in RPBE. Of 5 differences over 0.3 eV between those cases, r²SCAN+rVV10 had the right sign in 3, and was off by 0.45 eV (55%) on average. One reference was measured in supercritical CO₂, and one is our slope through two measured rates. No barrier of a metal precursor, or on a nitride, was checked. As a rough test of energies, one molecule's ligand exchanges in r²SCAN+rVV10 released this share of a whole cycle's measured heat, which includes the film's condensation: 72% for Al₂O₃.", "In 97 random steps of this kind, searched with one potential, a second search with twice the tries found a path more than 0.1 eV lower, or one with no barrier, in 16, where barriers averaged 0.9 eV. Three slower ones hadn't ended, and neither search can find a mechanism that wasn't among its routes.", "On our structures, mostly of non-metals, VASP's single points repeated 133 of r²SCAN+rVV10's barriers to 0.008 eV on average (1% of their mean size), and 159 reaction energies to 0.012 eV (1%). A finer k-mesh moved such values by under 0.01 eV on average (under 1%), and by 0.17 eV at most.", "Energies are electronic ones, extrapolated to no smearing, with no zero-point, thermal or entropy terms and no spin–orbit coupling. They hold for this slab and coverage, and the slab's size wasn't varied for this case."], "reacting_bonds": {"site_and_mechanism": "at the grafted Mo, with the molecule's hydrogen going straight to the Cl", "bonds_to_form": ["H160–Cl158", "Mo154–O159"], "bonds_to_break": ["O159–H160"], "bonds_free_to_break_or_stay": ["Mo154–Cl158"]}, "outcome": "One saddle was found on the path. The path's largest rise is from the adsorbed complex to the products apart.", "values": [{"quantity": "barrier", "definition": "The energy of the saddle less that of the adsorbed complex. The path itself starts 0.11 eV above the latter, and no barrier between those two was calculated.", "eV": {"r²SCAN+rVV10": 0.84, "HSE06-D3(BJ)": 0.89, "rev-vdW-DF2": 0.82, "RPBE": 0.64, "ωB97M-V": 0.91}, "agreement": "The slab's 4 methods with dispersion span 0.09 eV, or 11% of r²SCAN+rVV10's value.", "zero_point_term_to_add_eV": {"r²SCAN+rVV10": -0.03}}, {"quantity": "saddle's energy from the gas", "definition": "The energy of the saddle less that of the reactants apart. It's negative where the saddle lies below the gas's level.", "eV": {"r²SCAN+rVV10": 0.08, "HSE06-D3(BJ)": 0.19, "rev-vdW-DF2": 0.12, "RPBE": 0.35, "ωB97M-V": 0.19}, "agreement": "The slab's 4 methods with dispersion agree on the sign, and span 0.11 eV. RPBE, without dispersion, has the same sign as r²SCAN+rVV10.", "zero_point_term_to_add_eV": {"r²SCAN+rVV10": 0.07}}, {"quantity": "reverse barrier", "definition": "The energy of the saddle less that of the path's end.", "eV": {"r²SCAN+rVV10": 0.4, "HSE06-D3(BJ)": 0.42, "rev-vdW-DF2": 0.39, "RPBE": 0.29, "ωB97M-V": 0.38}, "agreement": "The slab's 4 methods with dispersion span 0.04 eV, or 10% of r²SCAN+rVV10's value.", "zero_point_term_to_add_eV": {"r²SCAN+rVV10": 0.07}}, {"quantity": "largest rise", "definition": "Each method's own largest rise from one state to a later one, between the reactants and the products, among the states that it calculated. In r²SCAN+rVV10 it's from the adsorbed complex to the products apart.", "eV": {"r²SCAN+rVV10": 1.0, "HSE06-D3(BJ)": 1.05, "rev-vdW-DF2": 0.96, "RPBE": 0.64, "ωB97M-V": 0.98}, "agreement": "The slab's 4 methods with dispersion span 0.09 eV, or 9% of r²SCAN+rVV10's value.", "zero_point_term_to_add_eV": {"r²SCAN+rVV10": -0.14}}, {"quantity": "adsorption energy", "definition": "The energy of the adsorbed complex less that of the reactants apart. It's negative where the gas binds, before it reacts. Only places near the reacting sites were searched.", "eV": {"r²SCAN+rVV10": -0.76, "HSE06-D3(BJ)": -0.7, "rev-vdW-DF2": -0.69, "RPBE": -0.29, "ωB97M-V": -0.72}, "agreement": "The slab's 4 methods with dispersion agree on the sign, and span 0.07 eV, or 9% of r²SCAN+rVV10's value. RPBE, without dispersion, has the same sign as r²SCAN+rVV10.", "zero_point_term_to_add_eV": {"r²SCAN+rVV10": 0.1}}, {"quantity": "reaction energy", "definition": "The energy of the products apart less that of the reactants apart. It's negative where the step releases energy. The surface after was relaxed from this path's end, and may not be in its lowest form.", "eV": {"r²SCAN+rVV10": 0.23, "HSE06-D3(BJ)": 0.35, "rev-vdW-DF2": 0.26, "RPBE": 0.28, "ωB97M-V": 0.26}, "agreement": "The slab's 4 methods with dispersion agree on the sign, and span 0.12 eV, or 52% of r²SCAN+rVV10's value. RPBE, without dispersion, has the same sign as r²SCAN+rVV10.", "zero_point_term_to_add_eV": {"r²SCAN+rVV10": -0.05}}, {"quantity": "reaction energy before anything leaves", "definition": "The energy of the path's end less that of the reactants apart.", "eV": {"r²SCAN+rVV10": -0.32, "HSE06-D3(BJ)": -0.22, "rev-vdW-DF2": -0.27, "RPBE": 0.06, "ωB97M-V": -0.19}, "agreement": "The slab's 4 methods with dispersion agree on the sign, and span 0.13 eV, or 41% of r²SCAN+rVV10's value. RPBE, without dispersion, has the opposite sign to r²SCAN+rVV10.", "zero_point_term_to_add_eV": {"r²SCAN+rVV10": -0.01}}, {"quantity": "desorption energy of what leaves", "definition": "The energy of the products apart less that of the path's end. It includes the surface's relaxation afterwards, and no barrier to it was searched for.", "eV": {"r²SCAN+rVV10": 0.55, "HSE06-D3(BJ)": 0.58, "rev-vdW-DF2": 0.53, "RPBE": 0.23, "ωB97M-V": 0.45}, "agreement": "The slab's 4 methods with dispersion agree on the sign, and span 0.13 eV, or 24% of r²SCAN+rVV10's value. RPBE, without dispersion, has the same sign as r²SCAN+rVV10.", "zero_point_term_to_add_eV": {"r²SCAN+rVV10": -0.04}}], "rate_constants": {"about": "log₁₀ of rates in s⁻¹ over one saddle at one site, by harmonic transition-state theory. Each takes its method's energies, and r²SCAN+rVV10's quantum vibrations of the atoms that the zero-point terms cover, with those under 50 cm⁻¹ raised to that. The spread is that of the methods with dispersion. It isn't the whole error, since tunnelling, other paths, anharmonic motion and the other atoms' entropy are left out. None is given where a barrier is too low for the theory, or from a molecule that the method binds by under 3kT. They haven't been checked against measurements, and aren't rates of growth or etching.", "tables": [{"of": "From the gas over the saddle. It's for a free site and an ideal gas at 1 Torr, and holds while adsorbed molecules mostly desorb again. None is given where they would mostly fill the site. The products lie above this saddle, so the whole step can be far slower.", "rates": [{"celsius": 100, "log10_per_second": {"r²SCAN+rVV10": 0.4, "HSE06-D3(BJ)": -1.2, "rev-vdW-DF2": -0.2, "RPBE": -3.3, "ωB97M-V": -1.1}, "spread_in_decades": 1.6}, {"celsius": 200, "log10_per_second": {"r²SCAN+rVV10": 0.7, "HSE06-D3(BJ)": -0.5, "rev-vdW-DF2": 0.2, "RPBE": -2.2, "ωB97M-V": -0.5}, "spread_in_decades": 1.2}, {"celsius": 300, "log10_per_second": {"r²SCAN+rVV10": 0.9, "HSE06-D3(BJ)": -0.1, "rev-vdW-DF2": 0.5, "RPBE": -1.5, "ωB97M-V": -0.1}, "spread_in_decades": 1.0}, {"celsius": 400, "log10_per_second": {"r²SCAN+rVV10": 1.1, "HSE06-D3(BJ)": 0.2, "rev-vdW-DF2": 0.8, "RPBE": -1.0, "ωB97M-V": 0.3}, "spread_in_decades": 0.9}]}, {"of": "From the adsorbed complex over the saddle. The molecule can desorb instead, so this doesn't rank gases by how readily they react. The products lie above this saddle, so the whole step can be far slower.", "rates": [{"celsius": 100, "log10_per_second": {"r²SCAN+rVV10": 1.4, "HSE06-D3(BJ)": 0.7, "rev-vdW-DF2": 1.7, "RPBE": 4.1, "ωB97M-V": 0.5}, "spread_in_decades": 1.2}, {"celsius": 200, "log10_per_second": {"r²SCAN+rVV10": 3.7, "HSE06-D3(BJ)": 3.1, "rev-vdW-DF2": 3.9, "RPBE": 5.8, "ωB97M-V": 3.0}, "spread_in_decades": 0.9}, {"celsius": 300, "log10_per_second": {"r²SCAN+rVV10": 5.1, "HSE06-D3(BJ)": 4.7, "rev-vdW-DF2": 5.4, "RPBE": 6.9, "ωB97M-V": 4.6}, "spread_in_decades": 0.8}, {"celsius": 400, "log10_per_second": {"r²SCAN+rVV10": 6.2, "HSE06-D3(BJ)": 5.8, "rev-vdW-DF2": 6.3, "RPBE": 7.7, "ωB97M-V": 5.7}, "spread_in_decades": 0.6}]}, {"of": "Backwards from the path's end over the saddle. The molecule can desorb instead, so this doesn't rank gases by how readily they react.", "rates": [{"celsius": 100, "log10_per_second": {"r²SCAN+rVV10": 6.0, "HSE06-D3(BJ)": 5.7, "rev-vdW-DF2": 6.0, "RPBE": 7.3, "ωB97M-V": 6.2}, "spread_in_decades": 0.5}, {"celsius": 200, "log10_per_second": {"r²SCAN+rVV10": 7.3, "HSE06-D3(BJ)": 7.1, "rev-vdW-DF2": 7.3, "RPBE": 8.4, "ωB97M-V": 7.5}, "spread_in_decades": 0.4}, {"celsius": 300, "log10_per_second": {"r²SCAN+rVV10": 8.2, "HSE06-D3(BJ)": 8.0, "rev-vdW-DF2": 8.2, "RPBE": 9.1, "ωB97M-V": 8.3}, "spread_in_decades": 0.3}, {"celsius": 400, "log10_per_second": {"r²SCAN+rVV10": 8.8, "HSE06-D3(BJ)": 8.7, "rev-vdW-DF2": 8.8, "RPBE": 9.6, "ωB97M-V": 8.9}, "spread_in_decades": 0.2}]}]}, "notes": ["A separate search over sites and conformers found no product of this equation alone that lies more than 0.05 eV below this path's."], "states": {"about": "All of these are r²SCAN+rVV10's, unless a key names another method. An atom's number is its place in the cell, and a bonded neighbour is any atom within about 1.3 times the sum of the covalent radii, which at a saddle can be a mere contact. Energies count from the surface before the step, with any arriving gas far away. An imaginary wavenumber is from DFT's curvature along a direction that the optimiser's model gave, so its size is a lower limit. Stiff vibrations are the harmonic ones above 1300 cm⁻¹, of the atoms around the reacting bonds alone. Atoms' moments are Hirshfeld's. A slab's gap and edges are those of the whole thin slab at its k-points, surface states and underside included, so they aren't the material's own. Where a molecule has no bound empty level, its LUMO is a state of its box. The dipole is the whole cell's, and is positive where its positive end is on top.", "in_order": [{"state": "the surface before the step", "is": "a minimum", "lengths_Å": {"Mo154–Cl158": 2.33}, "bonded_neighbours_Å": {"Mo154": "O119 1.71, Cl155 2.32, Cl157 2.33, Cl158 2.33, Cl156 2.35", "Cl158": "Mo154 2.33"}, "bader_charges_e": {"Mo154": 2.22, "Cl158": -0.54}, "moments_muB": {"cell": 1.0, "Mo154": 0.82}, "gap_eV": {"r²SCAN+rVV10": 1.83, "HSE06-D3(BJ)": 3.01}, "band_edges_from_the_vacuum_eV": {"r²SCAN+rVV10": {"highest_filled": -6.22, "lowest_empty": -4.39}, "HSE06-D3(BJ)": {"highest_filled": -7.12, "lowest_empty": -4.11}}, "dipole_e_Å": -0.33}, {"state": "the arriving gas", "is": "a molecule of H₂O", "lengths_Å": {"O159–H160": 0.96}, "stiff_vibrations_per_cm": [1642, 3811, 3913], "bonded_neighbours_Å": {"O159": "H160 0.96, H161 0.96", "H160": "O159 0.96"}, "bader_charges_e": {"O159": -1.13, "H160": 0.57}, "homo_lumo_gap_eV": {"r²SCAN+rVV10": 7.22, "HSE06-D3(BJ)": 7.97}}, {"state": "the adsorbed complex", "is": "a minimum off the path, the lowest that was found with the gas whole, which may lie at another site", "energy_eV": -0.76, "lengths_Å": {"O159–H160": 0.98, "H160–O131": 1.83, "O159–H138": 1.9}, "stiff_vibrations_per_cm": [1611, 3489, 3850], "bonded_neighbours_Å": {"O131": "H153 0.97, Al112 1.81, Al103 1.93", "H138": "O117 0.97", "O159": "H161 0.96, H160 0.98", "H160": "O159 0.98"}, "bader_charges_e": {"O131": -1.49, "H138": 0.62, "O159": -1.22, "H160": 0.62, "sum over the atoms from the gas": -0.01}, "moments_muB": {"cell": 1.0, "Mo154": 0.81}, "gap_eV": {"r²SCAN+rVV10": 1.8, "HSE06-D3(BJ)": 3.0}, "dipole_e_Å": -0.23}, {"state": "the path's start", "is": "a minimum", "energy_eV": -0.66, "lengths_Å": {"H160–Cl158": 2.58, "Mo154–O159": 2.39, "O159–H160": 0.97, "Mo154–Cl158": 2.39}}, {"state": "the saddle", "is": "a saddle", "energy_eV": 0.08, "lengths_Å": {"H160–Cl158": 1.8, "Mo154–O159": 2.13, "O159–H160": 1.04, "Mo154–Cl158": 3.41}, "angles_deg": {"O159–H160–Cl158": 155, "Mo154–Cl158–H160": 47, "H160–O159–Mo154": 100, "Cl158–Mo154–O159": 55}, "imaginary_wavenumber_per_cm": 89, "stiff_vibrations_per_cm": [1566, 2402, 3713], "bonded_neighbours_Å": {"Mo154": "O119 1.68, O159 2.13, Cl155 2.28, Cl157 2.33, Cl156 2.36", "Cl158": "none", "O159": "H161 0.97, H160 1.04, Mo154 2.13", "H160": "O159 1.04"}, "bader_charges_e": {"Mo154": 2.26, "Cl158": -0.74, "O159": -1.18, "H160": 0.62}, "moments_muB": {"cell": 1.0, "Mo154": 0.82}, "gap_eV": {"r²SCAN+rVV10": 1.83, "HSE06-D3(BJ)": 3.01}, "dipole_e_Å": -0.09}, {"state": "the path's end", "is": "a minimum", "energy_eV": -0.32, "lengths_Å": {"H160–Cl158": 1.39, "Mo154–O159": 1.98, "O159–H160": 1.46, "Mo154–Cl158": 4.56}, "stiff_vibrations_per_cm": [1649, 3727], "bonded_neighbours_Å": {"Mo154": "O119 1.71, O159 1.98, Cl157 2.32, Cl155 2.32, Cl156 2.33", "Cl158": "H160 1.39", "O159": "H161 0.97, Mo154 1.98", "H160": "Cl158 1.39"}, "bader_charges_e": {"Mo154": 2.31, "Cl158": -0.53, "O159": -1.14, "H160": 0.47}, "moments_muB": {"cell": 1.0, "Mo154": 0.82}, "gap_eV": {"r²SCAN+rVV10": 1.88, "HSE06-D3(BJ)": 3.08}, "dipole_e_Å": -0.2}, {"state": "the surface after the step", "is": "a minimum", "lengths_Å": {"Mo154–O159": 1.92}, "stiff_vibrations_per_cm": [3729], "bonded_neighbours_Å": {"Mo154": "O119 1.73, O159 1.92, Cl157 2.30, Cl155 2.33, Cl156 2.37", "O159": "H161 0.97, Mo154 1.92"}, "bader_charges_e": {"Mo154": 2.31, "O159": -1.09}, "moments_muB": {"cell": 1.0, "Mo154": 0.82}, "gap_eV": {"r²SCAN+rVV10": 1.9, "HSE06-D3(BJ)": 3.15}, "band_edges_from_the_vacuum_eV": {"r²SCAN+rVV10": {"highest_filled": -6.01, "lowest_empty": -4.12}, "HSE06-D3(BJ)": {"highest_filled": -6.93, "lowest_empty": -3.78}}, "dipole_e_Å": -0.23}, {"state": "the leaving gas", "is": "a molecule of HCl", "lengths_Å": {"H160–Cl158": 1.28}, "stiff_vibrations_per_cm": [2971], "bonded_neighbours_Å": {"Cl158": "H160 1.28", "H160": "Cl158 1.28"}, "bader_charges_e": {"Cl158": -0.29, "H160": 0.29}, "homo_lumo_gap_eV": {"r²SCAN+rVV10": 7.77, "HSE06-D3(BJ)": 8.29}}]}, "structures": {"about": "Positions in Å of the reacting groups and the atoms that hold them, with the vacuum along +z. The slab is periodic in its plane, so two bonded atoms may be printed a cell apart. The minima and saddles are r²SCAN+rVV10's.", "the path's start": "O119 -2.78 8.53 13.40; Mo154 -2.87 8.53 15.10; Cl155 -5.12 9.03 15.52; Cl156 -2.43 10.81 15.59; Cl157 -3.32 6.27 15.59; Cl158 -0.57 8.08 15.56; O159 -2.84 8.54 17.49; H160 -1.97 8.19 17.73; H161 -2.81 9.48 17.72", "the saddle": "O119 -2.80 8.50 13.57; Mo154 -3.06 8.50 15.23; Cl155 -5.31 8.66 15.58; Cl156 -2.91 10.81 15.69; Cl157 -3.14 6.22 15.68; Cl158 0.27 7.80 15.30; O159 -1.85 8.48 16.98; H160 -0.96 8.10 16.59; H161 -1.64 9.39 17.22", "the path's end": "O119 -2.81 8.48 13.21; Mo154 -2.72 8.42 14.92; Cl155 -4.85 9.06 15.61; Cl156 -1.98 10.46 15.76; Cl157 -3.22 6.27 15.63; Cl158 0.79 5.60 15.59; O159 -0.86 7.90 15.36; H160 -0.10 6.65 15.47; H161 -0.36 8.61 15.77"}, "run_times": ["search for the lowest product with the learned potential PET-MAD and D3(BJ), 2 runs (160 to 161 atoms): 311 to 370 s each on 16 vCPUs (AMD EPYC).", "first guesses at the step's saddles with the learned potential PET-MAD and D3(BJ), 2 runs (160 to 161 atoms): 300 to 660 s each on 16 vCPUs (AMD EPYC, Intel Xeon).", "relaxations with a learned potential, and not DFT, 3 runs (158 to 161 atoms): 37 to 53 s each on one shared H100.", "checks of the proposed structures with the learned potential PET-MAD and D3(BJ), 3 runs (160 to 161 atoms): 28 to 284 s each on 8 vCPUs (AMD EPYC, Intel Xeon).", "r²SCAN+rVV10 relaxation in our DFT code, with the learned potential PET-MAD choosing the steps, 16 runs (154 to 161 atoms): 35 to 315 s each on 16 vCPUs (AMD EPYC, Intel Xeon).", "r²SCAN+rVV10 single point in our DFT code, with a search for lower electronic states, 19 runs (154 to 161 atoms): 46 to 194 s each on 16 vCPUs (AMD EPYC, Intel Xeon).", "r²SCAN+rVV10 relaxation of a molecule in our DFT code, with the learned potential PET-MAD choosing the steps, 3 runs (2 to 6 atoms): 12 to 64 s each on 8 vCPUs (AMD EPYC).", "r²SCAN+rVV10 single point of a molecule in our DFT code, with a search for lower electronic states, 3 runs (2 to 6 atoms): 15 to 55 s each on 8 vCPUs (AMD EPYC).", "search for the step's paths with the learned potential PET-MAD and D3(BJ) (161 atoms): 9,747 s on 16 vCPUs (AMD EPYC).", "searches for saddles and their ends with a learned potential, and not DFT, 3 runs (161 atoms): 28 to 415 s each on one shared H100.", "turning groups about their bonds, with no energies: 2 s on 4 vCPUs (Intel Xeon).", "r²SCAN+rVV10 search for saddles and their ends in our DFT code, with the learned potential PET-MAD choosing the steps (161 atoms): 3,968 s on 16 vCPUs (AMD EPYC).", "rev-vdW-DF2 single point of a molecule in our DFT code, with a search for lower electronic states, 2 runs (2 to 3 atoms): 11 to 17 s each on 8 vCPUs (AMD EPYC).", "RPBE single point of a molecule in our DFT code, with a search for lower electronic states, 2 runs (2 to 3 atoms): 6 to 10 s each on 8 vCPUs (AMD EPYC).", "HSE06-D3(BJ) single point of a molecule in our DFT code, with a search for lower electronic states, 2 runs (2 to 3 atoms): 12 to 16 s each on 8 vCPUs (AMD EPYC).", "ωB97M-V single point of a molecule in our DFT code, with a search for lower electronic states, 2 runs (2 to 3 atoms): 34 to 44 s each on 8 vCPUs (AMD EPYC).", "rev-vdW-DF2 single point in our DFT code, with a search for lower electronic states (158 atoms): 66 s on 16 vCPUs (AMD EPYC).", "RPBE single point in our DFT code, with a search for lower electronic states (158 atoms): 35 s on 16 vCPUs (AMD EPYC).", "HSE06-D3(BJ) single point in our DFT code, with a search for lower electronic states (158 atoms): 14 s on one H200.", "ωB97M-V single point in our DFT code, with a search for lower electronic states (158 atoms): 28 s on one H200.", "rev-vdW-DF2 single points on 4 structures in our DFT code, with a search for lower electronic states (161 atoms): 269 s on 16 vCPUs (AMD EPYC).", "RPBE single points on 4 structures in our DFT code, with a search for lower electronic states (161 atoms): 424 s on 16 vCPUs (Intel Xeon).", "HSE06-D3(BJ) single points on 4 structures in our DFT code, with a search for lower electronic states (161 atoms): 55 s on one H200.", "ωB97M-V single points on 4 structures in our DFT code, with a search for lower electronic states (161 atoms): 99 s on one H200.", "r²SCAN+rVV10 force constants by finite differences in our DFT code, 5 runs (158 to 161 atoms): 543 to 1,104 s each on 16 vCPUs (AMD EPYC, Intel Xeon).", "r²SCAN+rVV10 force constants by finite differences in our DFT code, 2 runs (2 to 3 atoms): 34 to 35 s each on 8 vCPUs (AMD EPYC)."]}